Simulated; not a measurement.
{"formula": "C12H26N8O10Pt", "space_group": "P-1", "property": "band gap", "method": {"name": "HSE06, without phonons or spin–orbit coupling, but for the values that name the coupling", "program": "dft", "known_error": "In our tests on crystals of molecules or rare-gas atoms, HSE06's gap was 2 to 4.6 eV narrower than our G₀W₀'s and 3.8 narrower than one measured band gap, though 0.3 above one edge of absorption."}, "notes": ["If this gap lies between the filled and the empty d levels of Pt, excitations within that shell can absorb light far below it.", "The change that spin–orbit coupling makes to the gap is from HSE06 made self-consistent with it.", "Coordinates of k are in the reciprocal axes of the conventional cell."], "caution": "The crystal's structure or ground state is in some doubt; see the notes after the results.", "values": {"band_gap_eV": 4.2, "gap_type": "indirect", "valence_top_at": "zone-boundary point k = (0.5, 0, 0)", "conduction_bottom_at": "Γ", "least_direct_gap_eV": 4.31, "least_direct_gap_at": "zone-boundary point k = (0.5, 0, 0)", "band_gap_with_spin_orbit_eV": 4.19, "least_direct_gap_with_spin_orbit_eV": 4.25}, "structure": {"cell": {"a": 7.303, "b": 7.386, "c": 10.587, "alpha": 69.54, "beta": 73.81, "gamma": 73.94}, "sites": [["Pt", "1a", 0, 0, 0], ["C", "2i", 0.0223, 0.7434, 0.6212], ["C", "2i", 0.0764, 0.7037, 0.4942], ["C", "2i", 0.1647, 0.1585, 0.3423], ["C", "2i", 0.2401, 0.1007, 0.2135], ["C", "2i", 0.2294, 0.148, 0.5553], ["C", "2i", 0.2786, 0.6026, 0.4487], ["O", "2i", 0.2869, 0.5869, 0.8649], ["O", "2i", 0.2866, 0.8892, 0.9451], ["O", "2i", 0.3494, 0.0977, 0.6311], ["O", "2i", 0.4608, 0.2914, 0.8844], ["O", "2i", 0.4023, 0.4667, 0.1447], ["N", "2i", -0.0499, 0.7331, 0.1336], ["N", "2i", 0.0449, 0.2439, 0.5913], ["N", "2i", 0.2851, 0.1078, 0.4303], ["N", "2i", 0.4506, 0.4711, 0.8679], ["H", "2i", 0.041, 0.2748, 0.7687], ["H", "2i", 0.1866, 0.2822, 0.8624], ["H", "2i", 0.1631, -0.0096, 0.2172], ["H", "2i", 0.1241, 0.6997, 0.6888], ["H", "2i", 0.0481, 0.618, 0.1066], ["H", "2i", 0.2845, 0.5376, 0.3694], ["H", "2i", 0.3002, 0.7826, 0.9035], ["H", "2i", 0.2108, 0.2273, 0.1249], ["H", "2i", 0.3958, 0.0405, 0.1987], ["H", "2i", 0.3327, 0.4898, 0.536], ["H", "2i", 0.3752, 0.7091, 0.4052], ["H", "2i", 0.3583, 0.8289, 1.0217], ["H", "2i", 0.4282, 0.0331, 0.4055]], "relaxed_in": "r²SCAN+rVV10", "starting_structure": "a measured one from the Crystallography Open Database"}, "ground_state": {"method": "r²SCAN+rVV10", "program": "dft", "energy_above_hull_meV_per_atom": 275, "band_gap_eV": 3.36, "band_gap_with_spin_orbit_eV": 3.1, "magnetic_order": "none"}, "notes_on_the_results": {"notes": ["The remaining notes are on the crystal's structure and ground state.", "The crystal's relaxation moved far from the starting structure.", "Its volume ends 8% smaller than in the measured structure from which it began. The calculation leaves out thermal and zero-point expansion."]}, "run_times": {"this_property": ["HSE06 single point with band energies, 2 runs (57 atoms, 12 k-points): 15 s (bands at 1 k-point) and 18 s (bands at 6 k-points) on 16 vCPUs (AMD EPYC).", "HSE06+SOC single point with band energies (57 atoms, 12 k-points, bands at 1 k-point): 2.1 min on 32 vCPUs (Intel Xeon).", "Together these used 77 vCPU-minutes."]}}